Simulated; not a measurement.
{"formula": "KVHSe2O7", "space_group": "P2_1/m", "property": "band gap", "method": {"name": "HSE06, without phonons or spin–orbit coupling", "program": "dft", "known_error": "In our tests on seven magnetic oxides of Ti or V, HSE06's gap was 0.9 to 2.2 eV wider than the measured one."}, "notes": ["Excitations within a partly filled d shell can absorb light far below this gap.", "Coordinates of k are in the reciprocal axes of the conventional cell.", "The remaining notes are on the crystal's structure and ground state.", "r²SCAN+U can choose the wrong magnetic order, or give one to a crystal that really has none.", "A U can give moments to a compound with one d electron that really has none, as it does the metal SrVO₃, and VO₂, whose ions really pair."], "values": {"band_gap_eV": 3.7, "gap_type": "indirect", "valence_top_at": "zone-boundary point k = (0.5, 0.5, −0.5)", "conduction_bottom_at": "zone-boundary point k = (0, 0.5, 0.5)", "least_direct_gap_eV": 3.77, "least_direct_gap_at": "zone-boundary point k = (0, 0.5, 0.5)", "sizes_of_the_largest_moments_within_atomic_spheres_μB": {"V": 0.72}}, "structure": {"cell": {"a": 4.08, "b": 10.468, "c": 7.846, "beta": 96.7}, "sites": [["K", "2e", 0.4018, 0.25, 0.9445], ["V", "2e", 0.5538, 0.25, 0.4425], ["H", "2a", 0, 0, 0], ["Se", "4f", 0.2058, 0.5109, 0.3098], ["O", "2e", 0.9527, 0.25, 0.4527], ["O", "4f", 0.114, 0.5739, 0.1082], ["O", "4f", 0.4274, 0.1205, 0.2606], ["O", "4f", 0.4879, 0.1169, 0.6193]], "relaxed_in": "r²SCAN+U (U = 1 eV on V)", "starting_structure": "a calculated one from the Materials Project"}, "ground_state": {"method": "r²SCAN+U", "program": "dft", "energy_above_hull_meV_per_atom": 0, "band_gap_eV": 2.13, "magnetic_order": "antiferromagnetic"}, "run_times": {"this_property": ["HSE06 single point with band energies (24 atoms, 20 k-points, bands at 6 k-points, spin-polarised): 1.8 min on 16 vCPUs (AMD EPYC)."]}}